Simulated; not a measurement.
{"formula": "Hg3AsS4Br", "space_group": "P6_3mc", "property": "the gap in a hybrid that is tuned to an exact condition in this crystal", "method": {"name": "an optimally tuned hybrid, starting from the crystal as relaxed in r²SCAN", "program": "Our DFT code; Quantum ESPRESSO 7.5 and the patched development version 8.0dev_s227 for the tuning; Wannier90 4.0.3", "run_in": "an optimally tuned hybrid with spin–orbit coupling", "in_general": "It is a PBE-based variant of Wing et al.'s hybrid (arXiv:2012.03278). Exact exchange has a share 1/ε∞ at long range. At short range it is tuned until removing an electron from a valence Wannier function costs its level's depth. Elements beyond Ni bring spin–orbit coupling. On 16 simple solids' measured cells, ours missed measured gaps by 0.13 eV on average, 0.4 at worst, allowing for omitted zero-point motion. Quantum ESPRESSO gives the energies, Wannier90 the function, pydefect the images' term and our DFT code the bands. Our own scripts find the share and the function's level and spread, and take spin–orbit coupling and off-mesh edges from a simpler hybrid.", "caveats": ["With r²SCAN's permittivity in place of a hybrid's, this version's gaps lay 0.1 eV under the published method's on average in 16 solids, and 0.3 eV under at most."]}, "notes": ["The crystal as relaxed in r²SCAN was calculated, with no atom moved, in a hybrid based on PBE whose share of exact exchange changes smoothly with the distance between electrons, from one value to another, and is half-way at 1.3 Å. That distance, set by a range parameter of 0.2 per bohr, is held fixed. Quantum ESPRESSO and Wannier90 tuned the share, and our DFT code gave the bands.", "The share at short range was tuned on a Wannier function of the topmost isolated valence bands (15 per formula unit). Of the functions nearest to S, which make up 81% of the levels near the valence top, it had the highest mean level in a first trial. Its centre is 0.54 Å from S, and its spread is 3.87 Å².", "None of the solids behind this hybrid's stated error has an element beyond Ba, so its error here may be larger."], "caution": "Some of these results are doubtful; see the notes after them.", "structure": {"cell": {"a": 7.505, "c": 9.626}, "sites": [["Hg", "6c", 0.496, 0.504, 0], ["As", "2a", 0, 0, 0.0128], ["S", "2b", "1/3", "2/3", 0.1328], ["S", "6c", 0.1492, 0.8508, 0.3874], ["Br", "2b", "1/3", "2/3", 0.7174]], "relaxed_in": "r²SCAN", "starting_structure": "a measured one from the Crystallography Open Database"}, "values": {"band_gap_by_the_optimally_tuned_hybrid_in_eV": 2.65, "excess_of_the_least_direct_gap_over_the_band_gap_by_the_optimally_tuned_hybrid_in_eV": 0.21, "tuned_share_of_exact_exchange_at_short_range_in_%": 25.3, "spread_of_the_Wannier_function_that_it's_tuned_on_in_Å²": 3.87}, "notes_on_the_results": {"notes": ["At long range the share is 15.2%, the inverse of the electronic permittivity, which by perturbation theory in r²SCAN is 6.56, the mean of the principal values 4.82, 7.44 and 7.44. One share is a rough description of screening that differs so much by direction.", "In exact theory, taking an electron out of the highest filled level costs just that level's depth. A solid's bands are too spread out to show whether a hybrid obeys this, so it is asked of the function. In a cell of 54 atoms, with 0.29 eV added for the hole's periodic images, taking the electron out cost 0.04 eV more than the depth at a share of 22%, and 0.01 eV less than the depth at a share of 26%. A straight line through those gives the tuned share, 25.3%. An error of a tenth in the images' term would move that by 2.4 points.", "Band gap in the tuned hybrid, with spin–orbit coupling: 2.65 eV, indirect, from a point near k = (0.25, 0.17, 0) to a point near k = (0, 0, 0.17). The least direct gap is 2.86 eV, at Γ. Without the coupling the band gap is 2.67 eV. Here k is in the reciprocal axes of the conventional cell."]}, "run_times": {"this_calculation": ["Our DFT code, r²SCAN DFPT permittivity and Born charges with their ground state (18 atoms, 48 k-points, further k-points of its own for the field's response): 66 s on 16 vCPUs (AMD EPYC).", "pydefect, image-charge correction: 2 s on 4 vCPUs (AMD EPYC).", "Our DFT code, PBE-based global hybrid single point with band energies (18 atoms, 3×3×3 k-mesh, bands at 5 k-points): 2.7 min on 16 vCPUs (Intel Xeon).", "Our DFT code, range-separated hybrid single point (18 atoms, 3×3×3 k-mesh): 91 s on 16 vCPUs (AMD EPYC).", "Our DFT code, r²SCAN+SOC single point with band energies (18 atoms, 18 k-points, with a search for the band edges over many further k-points): 25 s on 16 vCPUs (Intel Xeon).", "Our DFT code, PBE-based global hybrid+SOC single point with band energies (18 atoms, 3×3×3 k-mesh, bands at 4 k-points): 14 min on 16 vCPUs (Intel Xeon)."]}}